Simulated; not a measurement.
{"formula": "Ag6AuIn", "space_group": "P4/mmm", "property": "optical response and colour of a metal", "method": {"name": "r²SCAN", "program": "dft", "known_error": "In our tests on 21 metals, its reflectance near 633 nm missed the measured one by 4 percentage points in the median, but by 19 to 28 in copper, TiN and AuAl₂, and in an earlier test by 38 in VN."}, "notes": ["The spectrum is that of independent particles, without local fields or spin–orbit coupling. The free electrons' damping isn't calculated, but taken as 0.1 eV. The transitions between bands are smeared by 0.1 eV, and their lifetimes, which would smooth peaks and dips, are left out.", "A reflectance is a flat surface's at normal incidence, and the colour is that of its mirror reflection in daylight. They and ε are means over polarisations. The film is free-standing and has that mean ε, and the sunlight is AM1.5G. The sphere is far smaller than the wavelength, and a value for a range is a mean over photon energy.", "r²SCAN puts the filled d bands of Ag too high, so any transitions from them begin too low, in a true metal by some tenths of an eV.", "The lowest plasmon is taken as the first energy at which ε₁ rises through zero with an ε₂ under 2, or under 5 if that zero is sharp."], "values": {"unscreened_plasma_energy_of_free_electrons_eV": 7.72, "least_unscreened_plasma_energy_over_polarisations_eV": 7.56, "polarisation_of_plasmon_and_onset": "none, as they are those of the mean ε", "lowest_plasmon_eV": null, "interband_onset_eV": null, "reflectance_percent": {"450 nm": 81, "550 nm": 87, "633 nm": 88, "650 nm": 88}, "permittivity_at_633_nm": {"ε1": -21, "ε2": 6.5}, "interband_ε2": {"0.5 eV": 106, "0.75 eV": 44, "1 eV": 23, "1.25 eV": 13, "1.5 eV": 8.5, "2 eV": 5.1, "3 eV": 2.2, "5 eV": 3.6}, "plasmonic_quality_−ε1/ε2_at_633_nm": 3.2, "colour_CIELAB": {"L*": 95, "a*": -1, "b*": 5, "C*": 5}, "sunlight_absorbed_by_an_opaque_piece_percent": 13, "daylight_through_a_10_nm_film_percent": 42, "width_of_hyperbolic_range_eV": 0.0, "absorption_of_a_small_sphere_in_water_um2_per_um3": {"400 to 700 nm": 31, "700 to 1350 nm": 1.3}, "mean_interband_ε2_from_800_to_2500_nm": 33}, "structure": {"cell": {"a": 4.153, "c": 8.273}, "sites": [["Ag", "1a", 0, 0, 0], ["Ag", "1b", 0, 0, 0.5], ["Ag", "4i", 0, 0.5, 0.2456], ["Au", "1c", 0.5, 0.5, 0], ["In", "1d", 0.5, 0.5, 0.5]], "relaxed_in": "r²SCAN", "starting_structure": "a calculated one from the Alexandria database"}, "ground_state": {"method": "r²SCAN", "program": "dft", "energy_above_hull_meV_per_atom": 24, "magnetic_order": "none"}, "notes_on_the_results": {"notes": ["The free electrons' plasma energy is 7.72 eV (7.8 across c and 7.6 along c). The mean ε₁ first rises through zero at 6.78 eV, but with an ε₂ of 2.5 that is too damped to count as a plasmon. With such a loss a zero counts only if its width is under a fifth of its energy, and this one's width is more than that energy. The mean ε has no plasmon up to 22 eV.", "Up to 8 eV, the mean ε₂ of the transitions between bands has a local peak of 5.0 at 4.0 eV. It is already over 1 at 0.3 eV, the lowest energy that is looked at, so no onset is given.", "Between 0.5 and 5 eV, a small sphere of it in water absorbs with its most prominent peak at 3.04 eV, where its cross-section for each volume is 121 μm² per μm³ and ε is −3.5 + 2.5i for the polarisation that absorbs most. The sphere's plasmon needs ε₁ near −3.5 and a small ε₂.", "From 6.75 eV to 6.85 eV, ε₁ is negative for one polarisation and positive for another. But to count as hyperbolic it has to be larger in size than ε₂ in both, and no such range is 0.05 eV wide. Within that stretch it comes nearest at 6.80 eV, where ε is 0.02 + 2.6i across c and −0.02 + 2.4i along c."]}, "run_times": {"this_property": ["r²SCAN single point with independent-particle optics (8 atoms, 432 k-points, 119 bands, k·p interpolation between the k-points): 45 s on 4 vCPUs (AMD EPYC)."]}}